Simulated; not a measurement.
{"formula": "Cs5HI4", "space_group": "I4", "property": "Bader charges", "method": {"name": "r²SCAN+rVV10, with Bader's analysis of the density", "program": "our DFT code", "known_error": "In our tests on over 100 crystals, our DFT code's and VASP's mean charges of an element differed by 0.01 e in the median, and by about 0.3 e at most, in perchlorates, where our DFT code's match a calculation with all the electrons."}, "notes": ["A Bader charge is not an oxidation state: in a salt it's usually smaller, and in an alloy it also counts how the atoms share the space.", "Our own script averages the atoms' charges, and gives any maximum of the density on a bond between two like atoms of a non-metal or metalloid to those atoms.", "The values leave out spin–orbit coupling.", "The remaining notes are on the crystal's structure and ground state.", "The gap in r²SCAN+rVV10 is typically 20 to 30% too narrow, by our tests."], "structure": {"cell": {"a": 11.706, "c": 7.583}, "sites": [["Cs", "2a", 0, 0, 0], ["Cs", "8c", 0.0926, 0.2688, 0.4514], ["H", "2a", 0, 0, 0.4171], ["I", "8c", 0.087, 0.3046, 0.9499]], "relaxed_in": "r²SCAN+rVV10", "starting_structure": "a calculated one from the Alexandria database"}, "values": {"mean_charges_e": {"Cs": 0.81, "H": -0.78, "I": -0.81}, "mean_basin_volumes_Å3": {"Cs": 42.9, "H": 27.3, "I": 63.0}}, "ground_state": {"method": "r²SCAN+rVV10", "program": "our DFT code", "energy_above_hull_meV_per_atom": 63, "magnetic_order": "none"}, "notes_on_the_results": {"notes": ["The basins leave out 5% of the cell, where the density is under 0.001 electrons per bohr³."]}, "run_times": {"this_property": ["Our DFT code, r²SCAN+rVV10 single point with Bader charges (10 atoms, 96 k-points): 65 s on 4 vCPUs (Intel Xeon)."]}}